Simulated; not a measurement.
{"material": "amorphous SiO₂/largely crystalline HfO₂ with an oxide layer of 75% Ce and 25% Tc", "family": "dipole layers between amorphous silica and largely crystalline hafnia", "design": {"dopant": "Ce", "codopant": "Tc", "share": 25}, "added_cations_1e14_per_cm2": {"Ce": 5.44, "Tc": 1.81}, "method": "Learned potentials made this structure. NEP89 quenched the two films, and PET-MAD relaxed them, and then, with every mass set to 25 u, melted the middle of the stack at 5000 K, held it at 3200 K for 4.5 ps, cooled it to 1400 K in 9 ps and then to 100 K, and relaxed it. r²SCAN at 500 eV (PAW, Γ point, dipole correction) then relaxed it for up to 12 steps, towards 0.12 eV/Å. Atoms tagged 0 stayed where the potentials put them, and those tagged 2 moved as one body. The undoped stacks' and crystalline oxides' values were calculated beforehand in the DFT code, with the same PAW files. A threshold shift is the vacuum step of a blank, which is the same stack with a layer of HfO₂, less this stack's. In trials with Tc alone, no chain of bonds joined the silica to the hafnia in 8 of 11 cells. The shift of such a cell is that of two separate faces with the oxide between them, and not of a bonded gate stack.", "check_against_measurements": "This method missed its check: for six elements, differences between mean shifts were 0.32 V off, where 0.25 was allowed and predicting no change gives 0.44. That supports a large change's direction, and not its size. The other quantities are unchecked. No measured shift was compared for Ce. No measured shift was compared for Tc.", "limits": "There is no silicon channel, gate metal or fixed charge, and the layer was put at the interface by hand. The potentials have no explicit long-range electrostatics. PET-MAD's energies favour large dipoles more than r²SCAN's do, so it probably exaggerates differences between layers. The slab's free faces can set its gap. The melt's height is fixed by an assumed volume for each oxide, which the added thickness mostly repeats.", "note": "This is one small glass. Its step scatters from glass to glass by 0.6 to 1.2 V, depending on the layer, so only the mean of many is a prediction. A state's shares are as the DFT code divides it among the atoms, and another division would give other shares.", "zero_of_the_shifts": "The blank only adds HfO₂ to HfO₂, which should shift nothing, yet its vacuum step lies 0.26 ± 0.05 V from that of the stack with no layer, for an unknown cause. So the zero of these shifts is unsure by about that much, and those from the blank were mostly more negative than the measured ones.", "threshold_shift_of_all_cells_V": {"mean": -0.52, "standard_error": 0.061, "cells": 114, "mean_from_the_stack_with_no_layer": -0.253}, "r2SCAN": {"vacuum_step_hafnia_less_silica_eV": -0.93, "slab_gap_eV": 0.818, "highest_filled_state_shares": {"Si": 0.0, "O": 0.95, "Hf": 0.04, "Ce": 0.01, "Tc": 0.0}, "lowest_empty_state_shares": {"Si": 0.0, "O": 0.3, "Hf": 0.0, "Ce": 0.36, "Tc": 0.33}, "threshold_shift_V": -1.152, "largest_force_left_eV_per_angstrom": 1.71, "dopants": {"Ce": {"effective_coordination_number": 5.04, "oxygen_bond_angstrom": 2.228, "share_of_its_oxygens_on_Si": 0.35, "share_of_its_oxygens_on_Hf": 0.54}, "Tc": {"effective_coordination_number": 4.59, "oxygen_bond_angstrom": 1.772, "share_of_its_oxygens_on_Si": 0.3, "share_of_its_oxygens_on_Hf": 0.3}}, "Si_O_Si_bridges": 41, "oxygens_on_one_Si": 14, "O_O_bonds": 0}, "structure_from_the_learned_potentials": {"cell_angstrom": [10.5, 10.5, 30.0], "elements": "Si Si Si O O Si O Si O O O O O Si O Si O Si O O O Si O O Si O O O O O Si Si Si O Si Si O Si O O O O Si O Si O O O O O Si Si O O O Si Si O O O Si O O Si O O O O O O O O Hf O O O Hf O O O O O O O O O O O Hf Hf O O O O Hf O Hf Hf Hf Hf Hf O O O O Hf O Hf O Hf Hf O O O O Hf O O Hf O Hf Hf Hf O O Hf Hf O Hf Hf O O O O Hf O O O O O O O O O O Ce O O O O O O O O O Ce O O O Ce O O Ce O Ce O Tc O Ce O Tc", "tags": "100000100111101010100010000011111100110000011010001111111110111101101000122212212212222111111221112121211212122211211122211221112212212111221221111111111111111111111111111", "positions_angstrom": [[4.547, 6.571, 11.707], [4.351, 6.326, 8.715], [2.448, 8.462, 7.866], [2.838, 4.144, 6.026], [7.627, 9.33, 5.168], [5.653, 1.527, 7.615], [5.151, 0.762, 8.927], [7.677, 0.293, 5.862], [6.146, 0.677, 6.296], [3.958, 2.959, 11.294], [0.967, 9.737, 16.458], [3.862, 6.309, 10.255], [6.048, 7.09, 11.417], [7.079, 5.138, 5.968], [8.164, 9.888, 19.255], [1.261, 4.443, 6.276], [1.81, 3.935, 10.232], [0.442, 7.311, 6.216], [3.912, 9.82, 10.768], [1.574, 8.473, 6.482], [0.241, 3.421, 5.474], [9.214, 2.897, 5.791], [7.881, 0.01, 11.459], [8.537, 1.519, 5.132], [8.112, 7.9, 5.798], [5.745, 7.101, 8.556], [7.882, 7.853, 7.419], [10.353, 6.924, 7.667], [9.714, 3.774, 10.022], [10.488, 10.454, 11.622], [0.049, 7.566, 9.2], [9.246, 10.184, 10.619], [7.404, 6.231, 11.253], [0.322, 6.149, 9.971], [7.291, 6.694, 8.408], [4.309, 4.074, 6.704], [0.043, 2.806, 19.43], [7.881, 7.417, 13.918], [3.362, 9.729, 8.214], [4.557, 2.524, 7.016], [8.149, 4.062, 5.406], [8.451, 0.153, 7.28], [8.473, 1.536, 8.149], [9.549, 8.758, 9.845], [3.732, 0.195, 9.442], [7.405, 5.312, 7.56], [1.434, 8.404, 9.131], [3.285, 7.091, 7.78], [7.002, 2.208, 8.218], [9.685, 7.836, 5.364], [3.73, 9.437, 12.342], [2.494, 2.584, 10.75], [8.054, 6.648, 9.81], [2.476, 2.549, 15.902], [1.612, 1.95, 11.936], [1.107, 0.576, 12.632], [0.842, 0.274, 17.7], [9.108, 1.03, 9.574], [2.268, 9.956, 12.809], [4.376, 4.826, 8.139], [4.808, 3.513, 12.548], [7.176, 4.648, 11.146], [4.882, 10.238, 13.16], [0.522, 4.58, 9.478], [0.984, 4.418, 7.895], [2.688, 1.423, 9.614], [3.803, 7.798, 12.474], [9.368, 2.627, 7.389], [0.982, 7.489, 15.687], [7.318, 6.586, 5.234], [1.026, 5.926, 5.638], [5.529, 4.662, 5.778], [1.521, 9.732, 20.775], [3.83, 6.374, 23.046], [6.317, 1.128, 24.805], [3.83, 9.874, 23.048], [6.575, 2.863, 20.682], [6.36, 6.374, 22.848], [1.113, 6.37, 22.869], [5.246, 1.192, 20.973], [6.316, 4.625, 24.802], [3.518, 1.12, 24.866], [2.573, 7.999, 21.047], [8.757, 8.122, 24.868], [1.072, 4.621, 24.825], [6.317, 8.13, 24.798], [9.087, 2.867, 23.054], [9.996, 1.174, 17.404], [1.524, 2.756, 20.786], [6.63, 9.919, 20.721], [5.36, 6.239, 19.323], [5.264, 8.07, 21.197], [7.287, 8.901, 13.683], [6.359, 9.881, 22.844], [2.369, 6.371, 24.449], [2.473, 4.636, 21.011], [1.334, 6.331, 20.767], [6.511, 2.667, 17.266], [10.204, 1.119, 23.348], [4.116, 8.036, 19.468], [7.61, 9.872, 24.433], [0.156, 4.58, 17.129], [1.114, 9.872, 22.868], [2.518, 0.936, 20.911], [7.767, 4.568, 20.716], [2.369, 2.87, 24.448], [10.494, 1.003, 21.236], [10.202, 4.619, 23.351], [7.9, 2.482, 18.864], [7.61, 6.372, 24.435], [2.369, 9.871, 24.449], [9.086, 9.87, 23.052], [10.465, 8.155, 21.146], [2.821, 9.536, 19.119], [6.362, 2.87, 22.846], [3.857, 0.867, 19.078], [9.19, 8.174, 17.211], [3.147, 2.8, 19.51], [7.61, 2.868, 24.435], [3.517, 8.121, 24.865], [4.948, 4.624, 23.329], [3.963, 4.61, 19.574], [6.719, 6.334, 20.783], [1.114, 2.865, 22.866], [3.832, 2.872, 23.05], [9.178, 8.15, 19.536], [9.261, 1.121, 19.6], [5.32, 9.715, 19.238], [4.947, 8.125, 23.327], [4.95, 1.124, 23.328], [7.949, 6.603, 19.002], [1.073, 8.123, 24.826], [8.756, 4.618, 24.866], [0.244, 9.956, 19.068], [10.203, 8.121, 23.351], [10.443, 4.795, 21.166], [2.752, 6.344, 19.128], [0.588, 1.055, 14.086], [1.074, 1.123, 24.826], [8.76, 1.118, 24.867], [7.784, 8.107, 21.012], [9.087, 6.371, 23.056], [3.516, 4.623, 24.864], [2.143, 1.109, 17.938], [4.069, 3.177, 13.967], [6.26, 6.237, 17.061], [7.785, 1.179, 21.024], [8.762, 2.141, 13.186], [2.664, 5.18, 15.067], [9.259, 10.036, 15.172], [8.269, 6.609, 12.551], [3.372, 4.554, 17.411], [6.173, 2.612, 12.526], [9.435, 7.61, 14.459], [0.145, 6.585, 19.032], [8.24, 2.84, 11.303], [7.044, 6.646, 15.041], [4.699, 5.16, 12.509], [5.072, 1.388, 17.547], [9.622, 1.93, 15.29], [7.555, 1.758, 15.669], [7.631, 4.56, 17.26], [9.244, 4.588, 18.968], [4.747, 7.508, 17.31], [1.604, 5.963, 17.161], [5.224, 4.573, 21.264], [10.082, 8.614, 15.833], [5.621, 3.516, 18.994], [6.866, 0.421, 13.452], [5.344, 3.962, 16.075], [3.537, 3.81, 15.658]]}, "structure_after_r2SCAN": {"cell_angstrom": [10.5, 10.5, 30.0], "elements": "Si Si Si O O Si O Si O O O O O Si O Si O Si O O O Si O O Si O O O O O Si Si Si O Si Si O Si O O O O Si O Si O O O O O Si Si O O O Si Si O O O Si O O Si O O O O O O O O Hf O O O Hf O O O O O O O O O O O Hf Hf O O O O Hf O Hf Hf Hf Hf Hf O O O O Hf O Hf O Hf Hf O O O O Hf O O Hf O Hf Hf Hf O O Hf Hf O Hf Hf O O O O Hf O O O O O O O O O O Ce O O O O O O O O O Ce O O O Ce O O Ce O Ce O Tc O Ce O Tc", "tags": "100000100111101010100010000011111100110000011010001111111110111101101000122212212212222111111221112121211212122211211122211221112212212111221221111111111111111111111111111", "positions_angstrom": [[4.573, 6.446, 11.706], [4.351, 6.326, 8.715], [2.448, 8.462, 7.866], [2.838, 4.144, 6.026], [7.627, 9.33, 5.168], [5.653, 1.527, 7.615], [5.146, 0.766, 8.934], [7.677, 0.293, 5.862], [6.146, 0.677, 6.296], [4.141, 2.923, 10.997], [1.357, 8.858, 16.168], [3.882, 6.249, 10.253], [6.074, 7.005, 11.454], [7.079, 5.138, 5.968], [8.386, 9.045, 18.87], [1.261, 4.443, 6.276], [1.83, 3.859, 10.242], [0.442, 7.311, 6.216], [3.975, 9.759, 10.778], [1.574, 8.473, 6.482], [0.241, 3.421, 5.474], [9.214, 2.897, 5.791], [8.115, -0.162, 11.59], [8.537, 1.519, 5.132], [8.112, 7.9, 5.798], [5.745, 7.101, 8.556], [7.882, 7.853, 7.419], [10.353, 6.924, 7.667], [9.751, 3.769, 10.003], [10.69, 10.575, 11.459], [0.09, 7.527, 9.2], [9.387, 10.171, 10.592], [7.412, 6.132, 11.184], [0.383, 6.12, 9.973], [7.291, 6.694, 8.408], [4.309, 4.074, 6.704], [0.271, 1.961, 19.034], [7.89, 6.894, 13.92], [3.362, 9.729, 8.214], [4.557, 2.524, 7.016], [8.149, 4.062, 5.406], [8.451, 0.153, 7.28], [8.473, 1.536, 8.149], [9.616, 8.735, 9.84], [3.753, 0.148, 9.459], [7.405, 5.312, 7.56], [1.466, 8.376, 9.144], [3.285, 7.091, 7.78], [7.002, 2.208, 8.218], [9.685, 7.836, 5.364], [3.768, 9.292, 12.332], [2.59, 2.536, 10.726], [8.082, 6.647, 9.791], [2.99, 1.47, 15.504], [1.914, 1.94, 12.077], [1.236, 0.554, 12.622], [1.074, -0.52, 17.276], [9.069, 1.011, 9.592], [2.345, 9.888, 12.831], [4.376, 4.826, 8.139], [5.001, 3.373, 12.286], [7.115, 4.57, 11.001], [4.998, 9.936, 13.18], [0.569, 4.552, 9.478], [0.984, 4.418, 7.895], [2.642, 1.318, 9.643], [3.777, 7.653, 12.455], [9.368, 2.627, 7.389], [1.309, 6.65, 15.001], [7.318, 6.586, 5.234], [1.026, 5.926, 5.638], [5.529, 4.662, 5.778], [1.742, 8.863, 20.383], [4.047, 5.493, 22.65], [6.535, 0.247, 24.41], [4.048, 8.993, 22.652], [6.779, 1.986, 20.316], [6.577, 5.494, 22.453], [1.33, 5.489, 22.474], [5.476, 0.321, 20.558], [6.534, 3.745, 24.407], [3.735, 0.24, 24.47], [2.796, 7.123, 20.652], [8.974, 7.241, 24.473], [1.289, 3.74, 24.43], [6.534, 7.25, 24.403], [9.304, 1.986, 22.658], [10.224, 0.352, 16.927], [1.762, 1.853, 20.401], [6.87, 9.044, 20.33], [5.573, 5.38, 18.941], [5.491, 7.192, 20.8], [7.508, 8.467, 13.91], [6.576, 9.0, 22.449], [2.586, 5.49, 24.053], [2.657, 3.774, 20.622], [1.539, 5.468, 20.385], [6.703, 1.847, 16.968], [10.422, 0.238, 22.953], [4.33, 7.178, 19.071], [7.827, 8.992, 24.038], [0.309, 3.639, 16.564], [1.331, 8.992, 22.472], [2.759, 0.048, 20.552], [7.96, 3.717, 20.334], [2.586, 1.989, 24.053], [10.732, 0.15, 20.842], [10.419, 3.738, 22.956], [8.106, 1.619, 18.511], [7.827, 5.491, 24.04], [2.586, 8.991, 24.054], [9.304, 8.989, 22.656], [10.691, 7.282, 20.687], [3.04, 8.678, 18.73], [6.579, 1.99, 22.45], [4.087, -0.002, 18.723], [9.822, 7.593, 16.967], [3.442, 1.927, 19.21], [7.827, 1.988, 24.039], [3.734, 7.24, 24.469], [5.166, 3.743, 22.934], [4.17, 3.76, 19.224], [6.934, 5.501, 20.399], [1.331, 1.985, 22.471], [4.05, 1.992, 22.654], [9.418, 7.298, 19.051], [9.488, 0.259, 19.223], [5.552, 8.835, 18.849], [5.164, 7.244, 22.932], [5.167, 0.243, 22.933], [8.158, 5.746, 18.534], [1.29, 7.242, 24.43], [8.973, 3.738, 24.471], [0.488, 9.203, 18.68], [10.42, 7.241, 22.955], [10.615, 3.95, 20.762], [2.939, 5.491, 18.722], [0.531, 0.938, 14.035], [1.291, 0.242, 24.43], [8.977, 0.237, 24.472], [8.015, 7.24, 20.57], [9.304, 5.49, 22.661], [3.733, 3.742, 24.468], [2.353, 0.333, 17.62], [4.264, 2.726, 13.609], [6.442, 5.432, 16.67], [8.018, 0.315, 20.657], [9.018, 2.488, 13.317], [2.559, 4.174, 14.86], [10.037, 8.963, 14.272], [8.38, 6.439, 12.425], [3.468, 3.628, 17.104], [6.356, 2.469, 12.336], [9.262, 6.542, 14.749], [0.365, 5.607, 18.611], [8.365, 2.856, 11.39], [6.742, 6.013, 14.628], [4.733, 4.996, 12.456], [5.287, 0.534, 17.164], [9.779, 2.048, 15.343], [7.734, 1.03, 15.34], [8.023, 3.576, 16.734], [9.427, 3.721, 18.656], [4.836, 6.604, 16.962], [1.771, 5.089, 16.818], [5.43, 3.695, 20.877], [10.548, 7.779, 15.335], [5.865, 2.736, 18.605], [7.014, -0.032, 13.481], [5.529, 3.214, 15.794], [3.73, 2.938, 15.356]]}, "run_times": ["melt and quench of 2 cells with the learned potential PET-MAD, 64 runs (171 atoms): 2,659 to 7,281 s each on 4 vCPUs (AMD EPYC, Intel Xeon).", "r²SCAN relaxation, 127 runs (171 atoms): 703 to 15,956 s each on 16 vCPUs (AMD EPYC, Intel Xeon).", "HSE06 single point, 4 runs (171 atoms): 905 to 3,491 s each on 16 vCPUs (AMD EPYC, Intel Xeon).", "r²SCAN relaxation, with no result as it passed its time limit: 21,604 s on 16 vCPUs (AMD EPYC)."]}